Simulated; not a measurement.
{"formula": "SiC", "space_group": "F-43m", "property": "elastic stiffness", "method": {"name": "r²SCAN, from the stresses under strains of about 1% with the atoms relaxed, at 0 K", "program": "dft", "known_error": "In our tests of r²SCAN on semiconductors and insulators without moments, the bulk modulus was typically 6% from the measured one (167 crystals), and the shear modulus 4%, mostly too high (57)."}, "notes": ["The constants are the independent ones, in Voigt's notation.", "The first three moduli are a polycrystal's, as Hill's means of Reuss's and Voigt's bounds, and they give the sound speeds and the Debye temperature. The hydrostatic bulk modulus is a single crystal's, in the limit of zero pressure. The minimum conductivity is Cahill's estimate of what vibrations alone would carry in the same solid fully disordered, at high temperature, and isn't the crystal's.", "An elastically stable crystal can still have unstable vibrations.", "The remaining notes are on the crystal's structure and ground state.", "The gap in r²SCAN is typically 20 to 30% too narrow, by our tests."], "caution": "The crystal's structure or ground state is in some doubt; see the notes after the results.", "structure": {"cell": {"a": 4.356}, "sites": [["Si", "4a", 0, 0, 0], ["C", "4c", 0.25, 0.25, 0.25]], "relaxed_in": "r²SCAN", "starting_structure": "a measured one from the Crystallography Open Database"}, "values": {"bulk_modulus_GPa": 227, "shear_modulus_GPa": 203, "young_modulus_GPa": 469, "poisson_ratio": 0.16, "elastically_stable": true, "elastic_constants_GPa": {"C11": 413, "C12": 134, "C44": 261}, "density_g_per_cm3": 3.22, "hydrostatic_bulk_modulus_GPa": 227, "bulk_modulus_bounds_GPa": [227, 227], "shear_modulus_bounds_GPa": [194, 213], "universal_anisotropy_index": 0.49, "bulk_over_shear_modulus": 1.12, "young_moduli_along_x_y_z_GPa": [348, 348, 348], "linear_compressibilities_along_x_y_z_per_TPa": [1.47, 1.47, 1.47], "longitudinal_sound_speed_km_per_s": 12.4, "transverse_sound_speed_km_per_s": 7.94, "mean_sound_speed_km_per_s": 8.73, "debye_temperature_K": 1193, "minimum_lattice_thermal_conductivity_W_per_m_K": 3.3}, "measured": ["The measured bulk modulus is 225 GPa (quoted by Jiang et al., Scientific Reports, 2017).", "The measured isotropic shear modulus is 192 GPa (quoted by Sultan et al., Materials, 2022).", "The measured isotropic Young's modulus is 448 GPa (quoted by Sultan et al., Materials, 2022).", "The measured isotropic Poisson's ratio is 0.168 (quoted by Varshney et al., Journal of Advanced Ceramics, 2016).", "The measured Debye temperature is about 1110 K, from the cryogenic heat capacity (assessed by Pässler, Physica Status Solidi (b), 2009).", "The measured elastic constants are C₁₂ = 132 ± 10 GPa and C₄₄ = 236 GPa (quoted by Shmahlii and Sarikov, arXiv:2605.06574, 2026).", "The measured elastic constant C₁₁ is 395 GPa, by Brillouin scattering (quoted by El Mendili et al., Scientific Reports, 2020).", "Crystals usually soften as they warm, so a modulus that is measured at room temperature tends to lie below the true one at 0 K.", "Measured: C11 390 GPa (cubic).", "Measured: C12 142 GPa (β, single crystal, 298 K).", "Measured: C12 142 GPa (zinc blende (3C, beta), quoted earlier experiment).", "Measured: C44 256 GPa (zinc blende (3C, beta), quoted earlier experiment).", "Measured: C44 250 GPa (3C).", "Measured: C44 256 GPa (β, single crystal, 298 K).", "Measured: Debye temperature 1200 K (3C, 300 K).", "Measured: Debye temperature 1200 K (3C, quoted as acoustic-phonon Debye temperature, approximate).", "Measured: Poisson's ratio 0.17 (β).", "Measured: Poisson's ratio 0.16 (β, cubic, polycrystal, chemical vapor deposited).", "Measured: Poisson's ratio 0.17 (3C, 298 K, isotropic aggregate average from single-crystal elastic constants).", "Measured: Young's modulus 466 GPa (β (cubic), bulk value).", "Measured: Young's modulus 400 GPa (β, ceramic).", "Measured: bulk modulus 225 GPa (β (3C), 298 K, from elastic constants).", "Measured: bulk modulus 220 GPa (β).", "Measured: bulk modulus 224 GPa (β (cubic)).", "Measured: density 3.2 g/cm³ (β, powder).", "Measured: density 3.18 g/cm³ (β, whiskers).", "Measured: density 3.16 g/cm³ (β).", "Measured: longitudinal speed of sound 11.2 km/s (cubic).", "Measured: shear modulus 168.3 GPa (β, cubic).", "Measured: shear modulus 186 GPa (β).", "Measured on SiC (phase not stated): transverse speed of sound 7.5 km/s (ceramic, 298 K, hot-pressed).", "Measured on SiC (phase not stated): transverse speed of sound 7.43 km/s (ultrasonic).", "Measured on SiC (P63mc): transverse speed of sound 7.64 km/s (ceramic, pressureless sintered Enhanced Hexoloy, residual porosity, density 3.156 g/cm3, ultrasonic)."], "ground_state": {"method": "r²SCAN", "program": "dft", "energy_above_hull_meV_per_atom": 0, "magnetic_order": "none"}, "notes_on_the_results": {"notes": ["The remaining notes are on the crystal's structure and ground state.", "One structure of this formula that might lie lower, SiC (space group R3m, with 98 atoms in its primitive cell), went uncalculated, so the energy above the hull may be too low."]}, "run_times": {"this_property": ["r²SCAN relaxation in a fixed cell for the elastic constants, 2 runs (2 atoms, 10×10×10 k-mesh, 3 steps): 5 to 6 s each on 4 vCPUs (Intel Xeon)."]}}